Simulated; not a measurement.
{"formula": "SrCa2CdF8", "space_group": "Pmmm", "property": "refractive index and optical absorption", "method": {"name": "r²SCAN by independent particles, moved to HSE06's gap, without excitons, local fields, phonons or spin–orbit coupling", "program": "dft", "known_error": "In our tests on 54 crystals with direct gaps over 1.2 eV, it missed the refractive index measured below the gap by 3% on average, while Abbe numbers were about a quarter too high, and absorption near the edge was often only half the measured."}, "notes": ["The onsets rest on HSE06's gap, which is too narrow in such halides, and leave out excitons, which lower a real edge and so take back part of that error. In our tests on five, that gap lay from 1.5 eV under the measured edge of absorption to 0.3 above it.", "The remaining notes are on the crystal's structure and ground state.", "The gap of a halide in r²SCAN is typically 25 to 35% too narrow, by our tests."], "structure": {"cell": {"a": 3.911, "b": 5.527, "c": 7.769}, "sites": [["Sr", "1a", 0, 0, 0], ["Ca", "2t", 0.5, 0.5, 0.2571], ["Cd", "1c", 0, 0, 0.5], ["F", "2o", 0.5, 0.265, 0], ["F", "2p", 0.5, 0.2462, 0.5], ["F", "4u", 0, 0.256, 0.2614]], "relaxed_in": "r²SCAN", "starting_structure": "a calculated one from the Alexandria database"}, "values": {"refractive_index_at_long_wavelengths": 1.49, "electronic_permittivity": 2.23, "refractive_index_at_589_nm": 1.5, "birefringence_at_long_wavelengths": 0.002, "birefringence_at_589_nm": 0.002, "abbe_number": 92, "onset_of_direct_absorption_at_1_per_μm_eV": 7.85, "onset_above_band_gap_eV": 0.54, "onset_of_direct_absorption_at_10_per_μm_eV": 8.12, "direct_absorption_at_589_nm_per_μm": 0, "efficiency_of_an_ideal_solar_cell_0.5_μm_thick_by_direct_absorption_percent": 0.0}, "ground_state": {"method": "r²SCAN", "program": "dft", "energy_above_hull_meV_per_atom": 13, "magnetic_order": "none"}, "notes_on_the_results": {"notes": ["Every transition is moved up by 1.42 eV, which makes the least direct gap 7.36 eV, as in HSE06. The band gap in HSE06 is 7.31 eV, and without phonons nothing is absorbed between the two.", "The transition across r²SCAN's least direct gap, at Γ, is forbidden or nearly so: its Kane energy 2|p|²/m is under 0.01 eV. The first transition at that point whose mean Kane energy is 1 eV or more lies 0.50 eV higher.", "Direct absorption that is under 1 per μm, but can still matter in a thick piece, begins at the least direct gap of 7.36 eV.", "The polarisations' onsets lie close together: their spread, from where one reaches 1 per μm to where all do, is 0.04 eV.", "Up to 14 eV, the mean ε₂, smoothed by 0.1 eV, has peaks of 0.86 at 8.8 eV and 2.9 at 12.4 eV."]}, "run_times": {"this_property": ["HSE06 single point (12 atoms, 32 k-points): 22 s on 16 vCPUs (Intel Xeon).", "r²SCAN single point with independent-particle optics (12 atoms, 96 k-points, 48-point k-mesh for the optics, 107 bands, k·p interpolation between the k-points): 65 s on 4 vCPUs (Intel Xeon).", "r²SCAN single point with independent-particle optics (12 atoms, 96 k-points, 1 k-point for the optics, 41 empty bands): 18 s on 4 vCPUs (Intel Xeon).", "Together these used 11 vCPU-minutes."]}}